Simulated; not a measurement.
{"property": "migration barrier of a dopant or an impurity", "host": "HfZrO4", "host_structure": "ordered ferroelectric", "guest": "Mg", "defect": "interstitial Mg", "charge": 2, "unpaired_electrons": 0, "choice_of_charge": "Only this charge was tried. It needn't be the stable one at a given Fermi level.", "definition": "The highest point of the lowest path that was found on which the guest can travel without end in at least one direction, counted from the defect's lowest form (a form is a relaxed local minimum), at a fixed charge and spin. As for diffusion in equilibrium, the path needn't pass through that form, though a guest that starts there has to get out of it first. The guest may take a host atom's site while that atom stays beside it (within 3.3 Å for the lowest form, unless the path has a lower one, and about 4.7 Å on the way, or 0.3 Å more in the larger cell). It leaves out the energy to form the defect, and any trapping at others.", "method": "Plane-wave PAW DFT in our DFT code, on the host's r²SCAN lattice, with the supercell fixed and all atoms free. Forms were relaxed from many starts and joined by climbing-image elastic bands, in r²SCAN at 420 eV, in 96 sites with one mean-value k-point. The search then went on from its low forms and hops in 240 sites with the Γ point. In all it took 108 relaxations and 71 bands in r²SCAN. r²SCAN's barrier is from single points on the deciding structures, at 520 eV with one mean-value k-point. HSE06's adds to each of those the change from r²SCAN to HSE06 in the 96-site cell, where both relaxed the forms and the bands. HSE06 had no search of its own. The barrier has no spin polarisation. Single points at 420 eV, with the searches' k-points, then tested the lowest form and the highest saddle against r²SCAN's triplet and, if that lay under 2.5 eV above, against a start with opposite spins. Warnings about magnetism can come from those. A charged cell has a uniform background, and no correction, which would nearly cancel in a barrier. There is no zero-point, thermal, spin–orbit or added dispersion term.", "known_errors": "Against measured barriers of interstitials, r²SCAN missed 13 in covalent semiconductors, mostly silicon, by 0.11 eV on average (at worst 0.75 too low); 5 of H, Li and He in TiO₂, SnO₂ and In₂O₃ by 0.42 eV on average (at worst 1.15 too low); and 10 loosely measured ones, most in nitrides, by 0.43 eV on average (at worst 1.15 too low). HSE06 did about as well. None was of a halogen or in HfO₂, ZrO₂ or Al₂O₃, and a measured barrier can include trapping or be along a harder direction. The search can miss a lower form or path. A second one, with other random starts and twice the effort, moved 3 of 97 barriers by over 0.1 eV. VASP, on the same structures, came within 0.02 eV of 18 r²SCAN barriers of closed-shell defects in hosts with a gap, on average, and 0.11 at worst.", "migration_barrier_eV": {"r2SCAN": 2.37, "HSE06": 2.45}, "r2SCAN_barrier_is_for_travel": "along [1 0 0]", "directions": {"about": "These are r²SCAN's as relaxed, and those by extent count from form A. Directions and planes are in the conventional cell, and stand for their equivalents, which together may span more dimensions than one path does. All but the lowest had a lighter search, and so are upper bounds.", "r2SCAN_barriers_by_extent_of_travel_eV": {"along [1 0 0]": 2.37, "within the (0 1 0) plane": 2.82, "in all three dimensions": 3.44}}, "path": {"about": "Structures and energies here are r²SCAN's as relaxed, before the final single points, and energies count from form A. A letter stands for all of a form's copies by symmetry, and a hop may be taken either way. Up to five of the lowest forms are listed, with those on the path. Other atoms than those named may lie well off their sites.", "forms": {"A": {"r2SCAN_energy_eV": 0.0, "is": "Mg between the sites. Nearest to the guest are 6 O at 1.88 to 2.09 Å."}, "B": {"r2SCAN_energy_eV": 0.13, "is": "Mg between the sites. Nearest to the guest are 6 O at 1.88 to 2.11 Å."}, "C": {"r2SCAN_energy_eV": 2.13, "is": "Mg 0.8 Å from a site of Hf, with a displaced Hf atom 2.7 Å from it. Nearest to the guest are 5 O at 1.92 to 2.13 Å."}, "D": {"r2SCAN_energy_eV": 2.23, "is": "Mg 0.9 Å from a site of Zr, with a displaced Zr atom 2.7 Å from it. Nearest to the guest are 5 O at 1.91 to 2.14 Å."}, "E": {"r2SCAN_energy_eV": 2.37, "is": "Mg between the sites, with a displaced Zr atom 2.8 Å from it. Nearest to the guest are 5 O at 1.85 to 2.26 Å."}}, "hops": [{"hop": 1, "between": ["A", "B"], "largest_moves": "Mg by 3.0 Å", "r2SCAN_energies_along_it_eV": [0.0, 0.31, 1.01, 1.89, 2.24, 2.37, 1.99, 1.18, 0.32, 0.13], "is_the_highest": true}, {"hop": 2, "between": ["A", "B"], "largest_moves": "Mg by 3.0 Å", "r2SCAN_energies_along_it_eV": [0.0, 0.33, 1.58, 2.29, 2.18, 1.91, 1.11, 0.43, 0.13]}], "a_sequence_of_hops_that_repeats": [1, 2], "at_the_highest_saddle": "Nearest to the guest are 3 O at 1.80 to 1.83 Å and 1 O at 2.04 Å."}, "r2SCAN_as_relaxed_by_sites_in_the_supercell_eV": {"96": 2.37, "240": 2.37, "96, for the larger cell's form and saddle": 2.37}, "structures": {"about": "The cells are the host's r²SCAN ones. The atoms are those within 4.5 Å of the guest, in Å from it, as r²SCAN relaxed them. The saddle needn't lie beside the lowest form.", "space_group": "Pc (7)", "conventional_cell_ang": [[5.079, 0.0, 0.0], [0.0, 5.051, 0.0], [-0.016, 0.0, 5.266]], "supercell_ang": [[10.173, -10.103, -5.266], [-10.173, -10.103, 5.266], [-5.046, -10.103, -10.531]], "lowest_form": ["Mg 0.00 0.00 0.00", "O -1.01 0.92 -1.30", "O 1.01 -1.22 1.15", "O -1.45 -1.22 0.60", "O 1.46 1.39 0.12", "O -0.85 1.34 1.36", "O 0.93 -1.26 -1.39", "Hf -0.20 -0.24 2.61", "Hf -0.25 2.67 -0.39", "Zr 2.64 -0.10 -0.67", "Hf -0.18 -2.74 -0.33", "O -1.48 -1.55 -1.99", "Zr -2.85 -0.25 -0.73", "Hf -0.17 -0.21 -3.01", "O 1.68 0.80 -2.50", "O 1.58 0.81 2.91", "O -3.47 1.46 0.18", "Zr 2.29 2.46 1.96", "O 3.62 -1.28 0.70", "O 1.61 -3.57 0.20", "O -0.94 -3.61 1.40", "Zr 2.33 -2.59 2.01", "O 1.07 3.50 -1.73", "O -1.49 -1.63 3.40", "O 1.04 3.83 0.90", "O 1.06 -1.56 3.70", "Zr -2.75 2.42 1.96", "O -1.49 3.85 0.74", "O -0.91 1.46 -3.88", "Zr -2.76 -2.59 1.94", "O -1.47 3.51 -1.94", "O -4.02 -1.22 0.89", "O -1.00 0.82 4.13", "O -3.51 0.76 -2.47", "O 3.60 -1.55 -1.96", "O 4.00 1.34 1.26"], "highest_saddle": ["Mg 0.00 0.00 0.00", "O 0.56 -1.17 -1.25", "O 0.60 -0.48 1.65", "O -0.48 1.76 -0.11", "O -1.84 -0.87 0.17", "Hf -1.92 0.90 1.29", "Zr 1.25 0.59 -2.28", "O 2.12 1.52 -0.55", "Zr 1.14 -2.30 0.81", "Hf -1.51 -2.07 -1.61", "O -0.41 1.90 2.39", "O 2.92 -1.13 0.21", "Zr 0.99 3.04 0.77", "O -2.20 -0.35 -2.44", "O -2.92 1.67 -0.44", "O -0.26 -3.44 -0.34", "O -0.22 1.99 -2.93", "Zr 1.00 0.62 3.42", "O 2.21 1.99 2.12", "O -2.30 -0.32 2.87", "Hf -1.56 3.00 -1.54", "Hf 3.50 0.60 1.09", "O 0.30 -0.38 -3.80", "O -0.24 -3.07 2.35", "O 3.02 -0.38 -2.55", "O 0.26 3.97 -1.04", "O 2.94 -0.34 2.89", "O 2.32 -3.52 -0.48", "O -0.27 -3.05 -2.99", "O -2.78 -3.31 -0.49", "O -3.00 2.22 2.28", "O 0.25 -1.06 4.24", "Hf 3.57 -2.10 -1.54", "O 2.35 -3.11 2.18"]}, "warnings_in_any_run_including_those_set_aside": {"cutoff_below_recommended": "The cutoff of 420 eV is below the recommended 500 eV.", "changed_orbitals": "An atom's p, d or f electrons moved to other orbitals or atoms between two SCF runs.", "neb_end_point": "The first end point is at least 1.975 eV higher than another geometry on the same side of the energy maximum, so the barrier from this end point is underestimated.", "lost_moment": "An atom or the cell lost its initial magnetic moment."}, "run_times": ["a first look at one charge, with several r²SCAN relaxations side by side, in our DFT code (97 atoms): 252 s on 16 vCPUs (AMD EPYC).", "a stretch of the search, which is many r²SCAN relaxations and elastic bands, in our DFT code, 3 runs (97 to 241 atoms): 3,727 to 6,245 s each on 16 vCPUs (AMD EPYC).", "r²SCAN single point, in our DFT code, 2 runs (97 atoms): 27 to 32 s each on 16 vCPUs (AMD EPYC).", "r²SCAN single point, at the higher cutoff and on the finer mesh, in our DFT code, 4 runs (241 atoms): 90 to 114 s each on 16 vCPUs (AMD EPYC).", "relaxations in r²SCAN and then in HSE06, in our DFT code, 2 runs (97 atoms): 105 to 124 s each on 16 vCPUs (AMD EPYC).", "elastic bands in r²SCAN and then in HSE06, with their ends' relaxations, in our DFT code, 2 runs (97 atoms): 691 to 834 s each on 16 vCPUs (AMD EPYC).", "HSE06 single point, in our DFT code (97 atoms): 85 s on 16 vCPUs (AMD EPYC).", "r²SCAN single points that test a closed shell against spin-polarised states, in our DFT code, 3 runs (97 to 241 atoms): 68 to 227 s each on 16 vCPUs (AMD EPYC)."]}